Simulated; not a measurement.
{"series": "The ions of M(OMe)4(NHMe2), in the gas", "what_changes": "the central atom, M", "about": "These values are gathered from the members' own records, and the series may have further members that aren't given here. A pair of members is compared in the methods that have both. The methods disagree on it if two put it in opposite orders, each by more than any stated margin, and it's otherwise too close to tell if one is within that margin. Signs are counted likewise. A percentage is null where the mean size is within the margin. Agreement between methods doesn't show that they're right.", "quantities": [{"quantity": "the vertical ionisation energy, in eV", "methods_and_checks": ["Single points in PySCF, in a triple-zeta basis with diffuse functions (quadruple zeta for CCSD(T)), on ωB97X-D3(BJ) structures, with a shared spin–orbit shift and, unless the value is vertical, zero-point energy. A member may never have been made. The check that follows covers only the members that are marked as within it. On 24 measured vertical ionisation energies of transition metals' compounds (d⁰ and d¹⁰ halides and oxides, metallocenes and two carbonyls), ωB97M-V is off by a mean of 0.22 eV (2.3%), which passes the limit of 5% that was set beforehand, as do its trends."], "members": [{"member": "Ti(OMe)4(NHMe2)", "ωB97M-V": 9.2, "PBE0-D3(BJ)": 8.68, "r²SCAN-D4": 8.24, "B2GP-PLYP-D3(BJ)": 9.27}, {"member": "Zr(OMe)4(NHMe2)", "ωB97M-V": 9.25, "PBE0-D3(BJ)": 8.61, "r²SCAN-D4": 8.14, "B2GP-PLYP-D3(BJ)": 9.05}, {"member": "Hf(OMe)4(NHMe2)", "ωB97M-V": 9.26, "PBE0-D3(BJ)": 8.61, "r²SCAN-D4": 8.16, "B2GP-PLYP-D3(BJ)": 9.07}], "agreement": {"margin": 0.05, "all methods": {"on_each_member's_sign": {"agree": 3, "disagree": 0}, "on_each_pair's_order": {"agree": 0, "disagree": 1, "too_close_to_tell": 2}}, "PBE0-D3(BJ) against ωB97M-V": {"on_each_member's_sign": {"agree": 3, "disagree": 0}, "on_each_pair's_order": {"agree": 0, "disagree": 1, "too_close_to_tell": 2}, "mean_difference": -0.603, "mean_absolute_difference_as_percent_of_the_mean_size": 6.5, "mean_absolute_difference_in_changes_between_members_as_percent_of_their_mean_size": null}, "r²SCAN-D4 against ωB97M-V": {"on_each_member's_sign": {"agree": 3, "disagree": 0}, "on_each_pair's_order": {"agree": 0, "disagree": 1, "too_close_to_tell": 2}, "mean_difference": -1.06, "mean_absolute_difference_as_percent_of_the_mean_size": 11.4, "mean_absolute_difference_in_changes_between_members_as_percent_of_their_mean_size": null}, "B2GP-PLYP-D3(BJ) against ωB97M-V": {"on_each_member's_sign": {"agree": 3, "disagree": 0}, "on_each_pair's_order": {"agree": 0, "disagree": 1, "too_close_to_tell": 2}, "mean_difference": -0.107, "mean_absolute_difference_as_percent_of_the_mean_size": 1.7, "mean_absolute_difference_in_changes_between_members_as_percent_of_their_mean_size": null}}}, {"quantity": "the adiabatic ionisation energy, in eV", "methods_and_checks": ["Single points in PySCF, in a triple-zeta basis with diffuse functions (quadruple zeta for CCSD(T)), on ωB97X-D3(BJ) structures, with a shared spin–orbit shift and, unless the value is vertical, zero-point energy. A member may never have been made. Each ion has the lowest form that any start reached. Other isomers weren't searched for, and may lie lower. The check that follows covers only the members that are marked as within it. On 23 measured adiabatic ionisation energies of transition metals' compounds (small oxides, carbonyls, Cp compounds and three monofluorides), ωB97M-V is off by a mean of 0.22 eV (2.9%), which passes the limit of 5% that was set beforehand, as do its trends."], "members": [{"member": "Ti(OMe)4(NHMe2)", "note": "Ti(OMe)4(NHMe2)⁺ has 1 stretched or broken Ti–N bond (3.55 Å). Without the long bond, its pieces are C4H12O4Ti (Hirshfeld charge +0.26) and C2H7N (Hirshfeld charge +0.74). DFT tends to favour such a sharing of the charge falsely. So this value isn't comparable with an intact ion's.", "ωB97M-V": 7.54, "PBE0-D3(BJ)": 7.27, "r²SCAN-D4": 7.24, "B2GP-PLYP-D3(BJ)": 7.46}, {"member": "Zr(OMe)4(NHMe2)", "note": "Zr(OMe)4(NHMe2)⁺ has 1 stretched or broken Zr–N bond (3.65 Å). Without the long bond, its pieces are C4H12O4Zr (Hirshfeld charge +0.27) and C2H7N (Hirshfeld charge +0.73). DFT tends to favour such a sharing of the charge falsely. So this value isn't comparable with an intact ion's.", "ωB97M-V": 7.77, "PBE0-D3(BJ)": 7.5, "r²SCAN-D4": 7.44, "B2GP-PLYP-D3(BJ)": 7.73}, {"member": "Hf(OMe)4(NHMe2)", "note": "Hf(OMe)4(NHMe2)⁺ has 1 stretched or broken Hf–N bond (3.64 Å). Without the long bond, its pieces are C4H12HfO4 (Hirshfeld charge +0.27) and C2H7N (Hirshfeld charge +0.73). DFT tends to favour such a sharing of the charge falsely. So this value isn't comparable with an intact ion's.", "ωB97M-V": 7.85, "PBE0-D3(BJ)": 7.57, "r²SCAN-D4": 7.52, "B2GP-PLYP-D3(BJ)": 7.81}], "agreement": {"margin": 0.05, "all methods": {"on_each_member's_sign": {"agree": 3, "disagree": 0}, "on_each_pair's_order": {"agree": 3, "disagree": 0}}, "PBE0-D3(BJ) against ωB97M-V": {"on_each_member's_sign": {"agree": 3, "disagree": 0}, "on_each_pair's_order": {"agree": 3, "disagree": 0}, "mean_difference": -0.273, "mean_absolute_difference_as_percent_of_the_mean_size": 3.5, "mean_absolute_difference_in_changes_between_members_as_percent_of_their_mean_size": 3.2}, "r²SCAN-D4 against ωB97M-V": {"on_each_member's_sign": {"agree": 3, "disagree": 0}, "on_each_pair's_order": {"agree": 3, "disagree": 0}, "mean_difference": -0.32, "mean_absolute_difference_as_percent_of_the_mean_size": 4.1, "mean_absolute_difference_in_changes_between_members_as_percent_of_their_mean_size": 9.7}, "B2GP-PLYP-D3(BJ) against ωB97M-V": {"on_each_member's_sign": {"agree": 3, "disagree": 0}, "on_each_pair's_order": {"agree": 3, "disagree": 0}, "mean_difference": -0.0533, "mean_absolute_difference_as_percent_of_the_mean_size": 0.7, "mean_absolute_difference_in_changes_between_members_as_percent_of_their_mean_size": 12.9}}}, {"quantity": "the peak of the total cross section for ionisation by electrons, in Å²", "methods_and_checks": ["The binary-encounter-Bethe (BEB) model, on PySCF's Hartree–Fock orbitals with its threshold moved to DFT's ionisation energy, or on G₀W₀'s levels from ωB97X-D3(BJ). Both have core potentials beyond Ne. On 1 measured peak cross section of a transition metal's compound, BEB on Hartree–Fock's levels is off by 0.30 Å² (2.0%), but that is too few to judge."], "members": [{"member": "Ti(OMe)4(NHMe2)", "BEB on Hartree–Fock's levels": 28.6, "BEB on G₀W₀'s levels": 33.3}, {"member": "Zr(OMe)4(NHMe2)", "BEB on Hartree–Fock's levels": 29.9, "BEB on G₀W₀'s levels": 34.2}, {"member": "Hf(OMe)4(NHMe2)", "BEB on Hartree–Fock's levels": 29.8, "BEB on G₀W₀'s levels": 33.9}], "agreement": {"BEB on G₀W₀'s levels against BEB on Hartree–Fock's levels": {"on_each_member's_sign": {"agree": 3, "disagree": 0}, "on_each_pair's_order": {"agree": 3, "disagree": 0}, "mean_difference": 4.37, "mean_absolute_difference_as_percent_of_the_mean_size": 14.8, "mean_absolute_difference_in_changes_between_members_as_percent_of_their_mean_size": 46.2}}}, {"quantity": "the mean static electronic polarisability, in Å³", "methods_and_checks": ["ωB97M-V without its VV10 term, in PySCF, with all electrons in x2c-TZVPPall and diffuse functions. The polarisability is the electronic part alone, from the dipole in small static fields. The check that follows covers only the members that are marked as within it. On 16 measured polarisabilities (of hydrides, halides, three metallocenes and OsO4), ωB97M-V is off by a mean of 0.31 Å³ (3.6%), which passes the limit of 6% that was set beforehand, as do its trends."], "members": [{"member": "Ti(OMe)4(NHMe2)", "ωB97M-V": 21.4}, {"member": "Zr(OMe)4(NHMe2)", "ωB97M-V": 21.9}, {"member": "Hf(OMe)4(NHMe2)", "ωB97M-V": 21.6}]}]}